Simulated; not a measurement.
{"formula": "Ca2Sn3", "space_group": "P4/mbm", "property": "plasma frequency and Fermi velocity", "method": {"name": "r²SCAN", "program": "The DFT code and BoltzTraP2 26.3.1", "known_error": "In our tests on 28 metals, its plasma frequencies missed the measured ones by 13% in the median and were mostly too high, most of all in the magnets Fe and FeSn, at 1.7 and 2.6 times the measured."}, "notes": ["BoltzTraP2 interpolated the bands from 484 irreducible k-points. The sums over the Fermi surface are at 300 K, without spin–orbit coupling. The plasma frequency is Drude's, unscreened. All electrons are taken to have one mean free path λ, which isn't calculated. Correlations that make electrons heavier are left out."], "values": {"plasma_frequency_eV": 4.13, "rms_fermi_velocity_1e5_m_per_s": 6.88, "resistivity_times_mean_free_path_1e-16_ohm_m2": 20.8, "lowest_plasma_frequency_eV": 3.41, "highest_plasma_frequency_eV": 4.44, "resistivity_times_mean_free_path_along_best_axis_1e-16_ohm_m2": 19.2, "resistivity_times_mean_free_path_along_worst_axis_1e-16_ohm_m2": 25.1}, "structure": {"cell": {"a": 7.899, "c": 4.682}, "sites": [["Ca", "4g", 0.1736, 0.6736, 0], ["Sn", "2b", 0, 0, 0.5], ["Sn", "4h", 0.3716, 0.8716, 0.5]], "relaxed_in": "r²SCAN", "starting_structure": "a calculated one from the Alexandria database"}, "ground_state": {"method": "r²SCAN", "program": "dft", "energy_above_hull_meV_per_atom": 53, "magnetic_order": "none"}, "notes_on_the_results": {"notes": ["The plasma frequency is 4.44 eV in the ab plane and 3.41 along c, with a root mean square of 4.13. On their own k-mesh, these sums have 0.40 states per eV and atom at the Fermi level.", "The resistivity times λ is 19.2 × 10⁻¹⁶ Ω m² in the ab plane and 25.1 along c, with a harmonic mean of 20.8."]}, "run_times": {"this_property": ["r²SCAN single point with band energies (10 atoms, 160 k-points, bands at 36 k-points): 20 s on 4 vCPUs (AMD EPYC).", "r²SCAN single point with band energies, 6 runs (10 atoms, 160 k-points): from 11 s (bands at 80 k-points) to 22 s (bands at 320 k-points) on 16 vCPUs (AMD EPYC), summing to 93 s.", "BoltzTraP2, band interpolation and Boltzmann transport, 4 runs (10 atoms, 7 bands): from 5 s (36 irreducible k-points) to 6 s (484 irreducible k-points) on 4 vCPUs (AMD EPYC), summing to 22 s.", "Together these used 28 vCPU-minutes."]}}